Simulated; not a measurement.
{"formula": "La4Mg3Zn", "space_group": "P4/mmm", "property": "orbital make-up of the electronic states", "method": {"name": "r²SCAN, with Löwdin's projections of the states", "program": "our DFT code", "known_error": "In our tests on 61 crystals, our DFT code and VASP agreed within 0.05 eV on a centre and 1 point on a share nine times in ten, but another choice of orbitals often changes a share by 10 to 60% of itself, and typically moves a centre by 0.1 eV, or by 0.3 for an early metal's d and 0.7 for a metal's p."}, "notes": ["Our DFT code projects the states on free atoms' orbitals, made orthogonal by Löwdin's method, and our own script averages over energy, so counts and shares are approximate.", "A shell's centre is the mean energy of the middle 80% of its filled states, over all its element's atoms, and its marks are the means around their 10% and 90% points. Its count includes its share of the bonds, so a formally empty shell has one too.", "In our tests against measurement (in arXiv:1505.05245 and arXiv:2007.11150), r²SCAN put the d states of Zn and Cd 1.6 to 3.2 eV too high.", "Energies are from the Fermi level, and states are counted down to −12 eV, or −17 for La 5d and Zn 3d. A shell may have gaps between its marks, so its centre is a mean and needn't be a level. Weight in a distant band can pull a mark far out, and the centre too.", "Densities of states are of both spins, and are converged to about 5%, except beside narrow peaks and in dips. Those at the Fermi level are averaged over about 0.1 eV, so beside a steep edge they take in its tail.", "The rest of the states lies in shells that aren't named, such as most elements' outer s, or in no orbital, as between the atoms. Most metals' empty p shells aren't projected on, so their neighbours' counts and shares take in part of that weight.", "The d shell of La is wide enough to take in part of the neighbours' states, so its weight in the filled states and at the Fermi level can be too high.", "The f shell of La is empty in the free atom, so its count is mixed in from other states, and its weight in the filled states and at the Fermi level depends much on the projection."], "structure": {"cell": {"a": 3.892, "c": 15.907}, "sites": [["La", "2g", 0, 0, 0.1278], ["La", "2g", 0, 0, 0.3919], ["Mg", "1c", 0.5, 0.5, 0], ["Mg", "2h", 0.5, 0.5, 0.2569], ["Zn", "1d", 0.5, 0.5, 0.5]], "relaxed_in": "r²SCAN", "starting_structure": "a calculated one from the Alexandria database"}, "values": {"filled_shells": {"La 5d": {"electrons_per_atom": 2.7, "centre_eV": -1.16, "lower_mark_eV": -3.1, "upper_mark_eV": -0.2}, "La 4f": {"electrons_per_atom": 0.1, "centre_eV": -0.69, "lower_mark_eV": -2.3, "upper_mark_eV": -0.1}, "Zn 3d": {"electrons_per_atom": 9.9, "centre_eV": -7.1, "lower_mark_eV": -7.2, "upper_mark_eV": -7.0}}, "states_at_the_fermi_level_per_eV_per_atom": 1.0, "mean_states_per_eV_per_atom_in_ranges_from_the_fermi_level": {"−1.5 to 0 eV": 0.91, "−0.3 to 0 eV": 1.0, "0 to 0.3 eV": 0.97, "0 to 1.5 eV": 1.09}, "shares_at_the_fermi_level_percent": {"La 5d": 77, "La 4f": 6, "the rest": 17}, "states_at_the_fermi_level_per_eV_per_atom_of_its_element": {"La 5d": 1.55, "La 4f": 0.11, "Zn 3d": 0.019}}, "ground_state": {"method": "r²SCAN", "program": "our DFT code", "energy_above_hull_meV_per_atom": 4, "magnetic_order": "none"}, "notes_on_the_results": {"notes": ["Within 1.5 eV of the Fermi level the density of states, per eV and atom and averaged over about 0.1 eV, is highest (1.76) at +1.15 eV. Within 1.5 eV of the Fermi level it is lowest (0.41) at the lower end of that range."]}, "run_times": {"this_property": ["Our DFT code, r²SCAN single point with density of states (8 atoms, 243 k-points, 1,445-point k-mesh for the density of states, spin-polarised): 33 s on 16 vCPUs (AMD EPYC)."]}}